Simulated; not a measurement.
{"formula": "Ca3Al3SbSi2O14", "space_group": "P321", "property": "vacancy", "of": {"defect": "Sb vacancy", "charge": 0}, "method": {"name": "r²SCAN supercell, relaxed in a fixed cell", "program": "dft", "known_error": "In 25 pure metals the vacancy's energy was 0.3 eV from the measured one on average and up to 1.1 eV off, and five vacancies other than O's in compounds with a gap were 0.2 to 1.1 eV too low; no alloy or metallic compound was checked, and of magnetic compounds only two oxides, whose O vacancies were 0.3 and 0.9 eV too high."}, "notes": ["It is in a supercell of 138 atoms that repeats every 12.7 Å.", "In the compound the chemical potential of Sb is at most its element's, and wherever it is lower, the vacancy costs less by as much.", "Only the neutral defect was calculated, though in a crystal with a gap a charged one may cost less.", "The values leave out spin–orbit coupling.", "The remaining notes are on the crystal's structure and ground state.", "The gap in r²SCAN is typically 20 to 30% too narrow, by our tests."], "caution": "Some of these results are doubtful; see the notes after them.", "structure": {"cell": {"a": 8.019, "c": 4.92}, "sites": [["Ca", "3e", 0.4254, 0, 0], ["Al", "3f", 0.7441, 0, 0.5], ["Sb", "1a", 0, 0, 0], ["Si", "2d", "1/3", "2/3", 0.4586], ["O", "2d", "1/3", "2/3", 0.7836], ["O", "6g", 0.0928, 0.227, 0.7608], ["O", "6g", 0.1562, 0.6849, 0.323]], "relaxed_in": "r²SCAN", "starting_structure": "a calculated one from the Materials Cloud three-dimensional crystals database, as copied in the data set Massive Atomic Diversity"}, "values": {"formation_energy_with_its_atom_put_in_its_element_eV": 10.98, "the_same_with_no_atom_moved_eV": 14.4, "element_as": "rhombohedral Sb (space group R-3m)", "change_of_net_moment_muB": 1.0}, "ground_state": {"method": "r²SCAN", "program": "dft", "energy_above_hull_meV_per_atom": 3, "magnetic_order": "none"}, "notes_on_the_results": {"notes": ["Those differ slightly, which adds to the error of any difference between the runs, and can by itself fail a check.", "Relaxing moves the nearest atoms: 6 O by between 1.01 Å inwards and 0.32 Å outwards. That counts only the distance from the site, and the whole move is up to 1.73 Å. The distances that shorten by 0.4 Å or more, to under 3.6 Å, are 2 Al–O from 2.77 to 1.87 Å, 2 Al–O from 2.77 to 2.00 Å, 1 O–O from 2.68 to 1.44 Å, 1 O–O from 3.00 to 1.46 Å, 1 Al–Ca from 3.86 to 3.41 Å, 1 Ca–O from 3.65 to 2.96 Å and 20 more, which may include new bonds.", "The crystal's gap in r²SCAN is 4.89 eV, and the vacancy leaves 4.0 electrons in it, about 0.6 eV above the valence band, and 1.0 empty states in it, about 1.6 eV above the valence band. Further filled levels lie up to about 0.1 eV above the valence band.", "Many real oxides, nitrides and halides trap a hole on one or two anions beside a cation's vacancy, and a functional without exact exchange tends to spread it. So such a vacancy's empty levels may lie much deeper in the gap, and nothing here shows that it is a shallow acceptor.", "A learned potential (PET-OMat) gave DFT its first guess. It also pushed the atoms around this vacancy to look for other minima, and the lowest that it reached in that way led DFT to the form that counts. Such a search can miss a still lower one. Seven further starting structures for DFT had a new bond or two between the vacancy's anions, or one anion moved into the empty site. Those gave no clearly lower form. Also relaxed: the same site from a starting structure with bonded anions, 0.22 eV higher (its largest move is O's 1.71 Å, its shortest new contact is O–O at 1.38 Å and its highest filled level lies about 0.7 eV above the valence band); the same site from a starting structure with bonded anions, 0.33 eV higher (its largest move is O's 1.54 Å, its shortest new contact is O–O at 1.44 Å and its highest filled level lies about 0.7 eV above the valence band); the same site from a starting structure with bonded anions, 0.39 eV higher (its largest move is O's 1.51 Å, its shortest new contact is O–O at 1.33 Å and its highest filled level lies about 1.0 eV above the valence band); the same site from a starting structure with bonded anions, 0.45 eV higher; the same site from a starting structure with bonded anions, 0.69 eV higher; the same site from its first guess, 1.30 eV higher; the same site from a starting structure with bonded anions, 1.73 eV higher."]}, "run_times": {"this_property": ["The learned potential PET-OMat, relaxations of a supercell with a vacancy (137 atoms, 1 defect position): 5.1 min on 16 vCPUs (AMD EPYC).", "r²SCAN relaxation in a fixed cell, 22 runs (4 k-points): from 32 s (137 atoms, 6 steps) to 3.2 min (137 atoms, spin-polarised, 14 steps) on 16 vCPUs (AMD EPYC), summing to 38 min.", "r²SCAN single point, 24 runs (137 atoms, spin-polarised): from 27 s (4 k-points) to 3.1 min (16 k-points) on 16 vCPUs, summing to 24 min.", "r²SCAN single point, 2 runs (23 atoms): 10 s (24 k-points) and 21 s (96 k-points) on 4 vCPUs (AMD EPYC).", "r²SCAN single point (137 atoms, 4 k-points, spin-polarised): 4.2 min on 16 vCPUs (AMD EPYC).", "Together these used 19 vCPU-hours.", "Its runs, timed or not, include those on the perfect crystal, but not any shared ones behind its element's energy."]}}